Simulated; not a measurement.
{"formula": "Ca2AuZn", "space_group": "Amm2", "property": "surface energy and work function", "of": {"face": "(0 1 1)", "terminations": ["Ca, with Au at 1.13 Å beneath it as cut", "Ca, with Zn at 1.14 Å beneath it as cut"]}, "method": {"name": "r²SCAN on a slab", "program": "dft", "known_error": "In our r²SCAN tests, work functions were 0.2 eV too low on average and up to 0.7 (37 faces of 16 crystals), and five elements' mean surface energies within 21% of measurement; compounds' are untested."}, "notes": ["The surface stress is rough: in our test on one face of a metal, it went from 0.8 to 1.9 N/m with the mesh and the thickness.", "The cut breaks 11.5 Ca–Au (3.15 to 3.16 Å), 11.5 Ca–Zn (3.13 to 3.17 Å) and 7.6 Ca–Ca (3.85 Å) bonds per nm², for the two new faces together.", "The slab's two sides differ, so its energy and stress are their means, and any pair of numbers is in the order of the terminations.", "The slab is bare and stoichiometric. A learned potential (PET-OMat) chose its cut and starting positions, from which r²SCAN relaxed it, with its middle held. A reconstruction may have been missed, and no other thickness was tried.", "The values leave out spin–orbit coupling."], "values": {"mean_surface_energy_J_per_m2": 0.78, "work_function_eV": [2.53, 2.54], "mean_tensile_surface_stress_averaged_over_directions_N_per_m": 0.7, "outer_atoms_move_out_from_slab_middle_A": [{"Ca": -0.13}, {"Ca": -0.19}]}, "structure": {"cell": {"a": 4.409, "b": 4.196, "c": 11.094}, "sites": [["Ca", "2a", 0, 0, 0], ["Ca", "2b", 0.5, 0, 0.2879], ["Au", "2a", 0, 0, 0.7123], ["Zn", "2b", 0.5, 0, 0.5788]], "relaxed_in": "r²SCAN", "starting_structure": "a calculated one from the Alexandria database", "slab": {"atoms": 16, "thickness_A": 15.7, "surface_cell": {"a": 4.41, "b": 5.93, "gamma": 90.0}}}, "ground_state": {"method": "r²SCAN", "program": "dft", "energy_above_hull_meV_per_atom": 21, "magnetic_order": "none"}, "notes_on_the_results": {"notes": ["Another cut of this face gives 0.8 J/m², as the mean of its two sides."]}, "run_times": {"this_property": ["The learned potential PET-OMat, first guess at the structure, which DFT may not use (4 atoms): 8 s on 4 vCPUs (AMD EPYC).", "The learned potential PET-OMat, screening and relaxations of candidate slabs, 3 runs (at most 112 atoms): from 21 s (1 face) to 86 s (12 faces) on 16 vCPUs, summing to 2.2 min.", "r²SCAN relaxation in a fixed cell, 4 runs (cell with vacuum, 4 steps): from 24 s (12 atoms, 81 k-points) to 82 s (32 atoms, 36 k-points) on 16 vCPUs, summing to 2.9 min.", "r²SCAN single point, 5 runs: from 19 s (12 atoms, 169 k-points, cell with vacuum) to 84 s (32 atoms, 65 k-points, cell with vacuum) on 16 vCPUs, summing to 3.7 min.", "r²SCAN single point, 3 runs (4 atoms): from 23 s (2,535 k-points) to 35 s (2,210 k-points) on 4 vCPUs (AMD EPYC), summing to 90 s.", "Together these used 2.5 vCPU-hours.", "These runs were for 4 cuts of its faces together."]}}